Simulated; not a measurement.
{"formula": "LaMnGaO5", "space_group": "Pbam", "property": "relaxed structure and formation energy", "method": {"name": "r²SCAN+U (U = 1.7 eV on Mn)", "program": "dft", "known_error": "On oxides and halides with a U in our tests, it missed measured formation enthalpies by 0.03 eV per atom and volumes by 1% on average. Its competing phases and elements may have used one too. Put on one zero, their energies agreed within 0.13 meV per atom in nine of ten, but about one magnetic run in fifty ended in another state."}, "notes": ["A learned potential took the relaxation's first steps, and DFT finished it. No distortion of lower symmetry was looked for, except any that an order of spins or orbitals brings, so the crystal may be unstable against one.", "The hull is built from a list of measured and predicted phases of these elements, in the same method. Most of those were relaxed by a learned potential and then loosely by DFT, which in a few left the potential's cell as it was.", "The energies of the metals with a U, and of O₂, F₂ and Cl₂, each have a shift that is fitted to measured formation enthalpies.", "A label such as O1 counts that element's sites, in the structure's order.", "Our list of phases has no other structure of this formula, so none was compared.", "Its gap is called direct or indirect in the zone of the magnetic cell, which is twice as large as the crystal's primitive cell and folds its bands.", "In our tests on oxides, the gap in r²SCAN with a U missed measured ones by 0.5 eV on average, and was about as often too wide as too narrow.", "r²SCAN+U can choose the wrong magnetic order, or give one to a crystal that really has none."], "structure": {"cell": {"a": 7.64, "b": 8.685, "c": 5.731}, "sites": [["La", "4g", 0.1416, 0.3288, 0], ["Mn", "4e", 0, 0, 0.2572], ["Ga", "4h", 0.1092, 0.6426, 0.5], ["O", "4f", 0, 0.5, 0.2805], ["O", "4g", 0.1503, 0.0504, 0], ["O", "4h", 0.1551, 0.065, 0.5], ["O", "8i", 0.0955, 0.7957, 0.2545]], "relaxed_in": "r²SCAN+U (U = 1.7 eV on Mn)", "before_relaxation": {"source": "a guess, made by putting other elements into another crystal's structure, and relaxing or resizing it with learned potentials", "space_group": "Pbam", "cell": {"a": 7.62, "b": 8.67, "c": 5.743}, "sites": [["La", "4g", 0.1405, 0.329, 0], ["Mn", "4e", 0, 0, 0.2561], ["Ga", "4h", 0.1094, 0.643, 0.5], ["O", "4f", 0, 0.5, 0.2802], ["O", "4g", 0.1511, 0.0502, 0], ["O", "4h", 0.1534, 0.0642, 0.5], ["O", "8i", 0.0954, 0.7957, 0.2536]]}}, "values": {"formation_energy_eV_per_atom": -2.65, "energy_above_hull_meV_per_atom": 0, "band_gap_eV": 2.2, "gap_is_direct": false, "least_direct_gap_eV": 2.22, "density_g_per_cm3": 6.0, "volume_Å3_per_atom": 11.88, "magnetic_order": "antiferromagnetic", "kind_of_order_is_decided_in_this_method": true, "net_moment_μB_per_formula_unit": 0.0, "dimensions_of_bonding": 3, "is_polar": false, "nearest_neighbours_Å": {"Mn–O": 1.91, "Ga–O": 1.92, "La–O": 2.42}, "neighbours": {"La": "8 O at 2.42 to 2.56 Å", "Mn": "6 O (2 at 1.91 and 4 at 1.92 Å) [MnO₆ octahedron, angles 80 to 97°]", "Ga": "5 O (1 at 1.92, 2 at 1.94 and 2 at 1.95 Å) [GaO₅ square pyramid]", "O1": "2 Ga at 1.95 Å (100° apart) and 2 La at 2.44 Å", "O2": "2 Mn at 1.92 Å (100° apart) and 2 La at 2.42 and 2.50 Å", "O3": "2 Mn at 1.91 Å and 1 Ga at 1.92 Å", "O4": "1 Mn at 1.92 Å, 1 Ga at 1.94 Å (Mn–O–Ga 130°) and 2 La at 2.50 and 2.56 Å"}, "shortest_distances_of_other_pairs_Å": {"Mn–Mn": 2.78, "Ga–Ga": 2.99, "La–Mn": 3.39, "La–Ga": 3.46, "Mn–Ga": 3.5, "La–La": 3.68}, "lowest_mixture_of_other_formulas": [{"formula": "La3MnGa5O14", "space_group": "P321", "share_of_atoms": 0.479, "formation_energy_eV_per_atom": -2.724, "structure_is_by_analogy": true}, {"formula": "La4Mn6O19", "space_group": "I23", "share_of_atoms": 0.302, "formation_energy_eV_per_atom": -2.544, "structure_is_by_analogy": true}, {"formula": "LaMn2O5", "space_group": "Pbam", "share_of_atoms": 0.167, "formation_energy_eV_per_atom": -2.631, "structure_is_from": "the Materials Project"}, {"formula": "Ga2O3", "space_group": "C2/m", "share_of_atoms": 0.052, "formation_energy_eV_per_atom": -2.176, "structure_is_from": "the Materials Project"}], "energy_above_that_mixture_meV_per_atom": -24}, "notes_on_the_results": {"notes": ["Through its 8 O, La shares edges with 3 La, 4 Mn and 2 Ga, and corners with 2 La and 4 Ga. Through its 6 O, Mn shares edges with 4 La and 2 Mn, and corners with 4 Ga. Through its 5 O, Ga shares edges with 2 La and 1 Ga, and corners with 4 La and 4 Mn.", "The formation energy is relative to double hcp La, Mn's fitted energy, α-Ga and O₂'s fitted energy.", "The relaxed crystal is itself among the listed phases, one built by analogy with a form of YMnGaO₅.", "Occupations of the d shells' natural orbitals, out of 1 for each spin, with U = 1.7 eV on Mn: Mn, majority 0.99 × 3, 0.50, 0.48 and minority 0.33, 0.32, 0.14 × 2, 0.10."]}, "run_times": {"relaxation_and_ground_state": ["The learned potential PET-OMat, first guess at the structure, which DFT may not use (32 atoms): 10 s on 4 vCPUs (AMD EPYC).", "r²SCAN+U single point, 6 runs (32 atoms): from 20 s (24 k-points, light settings) to 40 s (24 k-points, spin-polarised, light settings) on 4 vCPUs (AMD EPYC), summing to 3.1 min.", "r²SCAN+U single point, 16 runs (spin-polarised): from 12 s (32 atoms, 36 k-points, light settings) to 93 s (64 atoms, 64 k-points) on 16 vCPUs (AMD EPYC), summing to 8.4 min.", "r²SCAN+U relaxation, 4 runs (spin-polarised, 5 steps): from 19 s to 46 s (both of those: 32 atoms, 24 k-points) on 16 vCPUs (AMD EPYC), summing to 2.2 min.", "r²SCAN+U single point with band energies, 3 runs (64 atoms, 64 k-points, spin-polarised): from 94 s (bands at 12 k-points) to 2.4 min (bands at 47 k-points) on 16 vCPUs (AMD EPYC), summing to 5.5 min.", "Together these used 4.5 vCPU-hours."]}}